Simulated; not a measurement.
{"formula": "C11H11IN2O2", "space_group": "P-1", "property": "spin–orbit splittings at the band edges", "method": {"name": "r²SCAN with spin–orbit coupling", "program": "dft", "known_error": "In our tests on 11 semiconductors with no atom heavier than tellurium, r²SCAN's split-off energies were typically 5% under the measured ones (in Carrier and Wei, arXiv:cond-mat/0403409), while its gaps are usually too narrow, and its spin splittings have had only one test against measurement (Sakano et al., arXiv:1205.3005)."}, "notes": ["The bands, and so the gap, were made self-consistent with spin–orbit coupling, with no atom moved.", "The crystal has an inversion, which with time reversal keeps every level twofold, so no band's spins are split.", "Coordinates of k are in the reciprocal axes of the conventional cell.", "The remaining notes are on the crystal's structure and ground state.", "In a crystal of molecules, the gap in r²SCAN+rVV10 was typically 35 to 45% narrower than by G₀W₀ in our tests."], "values": {"r²SCAN_gap_without_the_coupling_eV": 2.01, "r²SCAN_gap_with_the_coupling_eV": 1.99, "valence_top_at": "zone-boundary point k = (0.5, 0.5, 0.5)", "conduction_bottom_at": "zone-boundary point k = (0, 0, 0.5)", "valence_spin_splitting_meV": 0, "valence_spin_splitting_coefficient_α_eV_Å": 0, "conduction_spin_splitting_meV": 0, "conduction_spin_splitting_coefficient_α_eV_Å": 0}, "structure": {"cell": {"a": 7.917, "b": 7.768, "c": 10.94, "alpha": 90, "beta": 77.79, "gamma": 57.87}, "sites": [["C", "2i", 0.1378, 0.0815, 0.1636], ["C", "2i", 0.1669, 0.9339, 0.2568], ["C", "2i", 0.2154, 0.7284, 0.219], ["C", "2i", 0.215, 0.4768, 0.0698], ["C", "2i", 0.2373, 0.6547, 0.0885], ["C", "2i", 0.2425, 0.323, 0.4714], ["C", "2i", 0.2557, 0.4901, 0.4992], ["C", "2i", 0.2651, 0.1882, 0.5588], ["C", "2i", 0.2927, 0.5209, 0.6138], ["C", "2i", 0.3023, 0.2191, 0.6732], ["C", "2i", 0.3173, 0.3845, 0.701], ["H", "2i", 0.0296, 0.0971, 0.11], ["H", "2i", 0.0832, 0.2287, 0.2151], ["H", "2i", 0.0999, 0.4816, 0.147], ["H", "2i", 0.2023, 0.7737, 0.4436], ["H", "2i", 0.1746, 0.4786, 0.9806], ["H", "2i", 0.2109, 0.3009, 0.3833], ["H", "2i", 0.2836, 0.027, 0.0948], ["H", "2i", 0.2511, 0.0612, 0.5372], ["H", "2i", 0.3028, 0.6513, 0.6351], ["H", "2i", 0.3476, 0.4096, 0.7892], ["H", "2i", 0.3621, 0.3335, 0.0658], ["O", "2i", 0.143, 0.9892, 0.3691], ["O", "2i", 0.2738, 0.7331, -0.0022], ["N", "2i", 0.2302, 0.6323, 0.4153], ["N", "2i", 0.2356, 0.5937, 0.299], ["I", "2i", 0.3251, 0.0158, 0.8045]], "relaxed_in": "r²SCAN+rVV10", "starting_structure": "a measured one from the Crystallography Open Database"}, "ground_state": {"method": "r²SCAN+rVV10", "program": "dft", "energy_above_hull_meV_per_atom": 292, "magnetic_order": "none"}, "notes_on_the_results": {"notes": ["Without the coupling, neither edge is a threefold level that lies clear of the other bands, so no split-off energy is given.", "The remaining notes are on the crystal's structure and ground state.", "Its volume ends 10% smaller than in the measured structure from which it began. The calculation leaves out thermal and zero-point expansion."]}, "run_times": {"this_property": ["r²SCAN single point, 2 runs (54 atoms): 5 s (18 k-points) and 25 s (75 k-points) on 16 vCPUs.", "r²SCAN single point with band energies, 2 runs (54 atoms, 18 k-points): 8 s (bands at 37 k-points) and 29 s (bands at 90 k-points) on 16 vCPUs.", "r²SCAN+SOC single point with band energies (54 atoms, 18 k-points, with a search for the band edges over many further k-points): 16 s on 16 vCPUs (AMD EPYC).", "Together these used 22 vCPU-minutes."]}}